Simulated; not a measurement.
{"formula": "HgFe2S2", "space_group": "I4/mmm", "property": "relaxed structure and formation energy", "method": {"name": "r²SCAN+rVV10", "program": "our DFT code"}, "notes": ["A learned potential took the relaxation's first steps, and DFT finished it. No distortion of lower symmetry was looked for, except any that an order of spins or orbitals brings, so the crystal may be unstable against one.", "The values with spin–orbit coupling rest on a further run, with no atom moved and the spins started along c. All the others leave it out. In our tests on six compounds, our DFT code and VASP differed by 0.01 eV per atom on average in the coupling's effect on the formation energy.", "The hull is built from a list of measured and predicted phases of these elements, in the same method. Most of those were relaxed by a learned potential and then loosely by DFT, which in a few left the potential's cell as it was.", "In our tests the cohesive energies of 22 transition metals missed by 0.4 eV per atom on average, and a compound carries its elements' errors in proportion.", "Our list of phases has no other structure of this formula, so none was compared.", "Its gap is called direct or indirect in the zone of the magnetic cell, which is twice as large as the crystal's primitive cell and folds its bands.", "In square sheets of Fe in tetrahedra, r²SCAN gives moments that are too large, and often a gap. Real crystals with such sheets are mostly metals, with smaller moments or, as in FeSe and LiFeAs, no magnetic order.", "r²SCAN+rVV10 can choose the wrong magnetic order, or give one to a crystal that really has none."], "caution": "Some of these results are doubtful; see the notes after them.", "values": {"formation_energy_eV_per_atom": -0.371, "energy_above_hull_meV_per_atom": 55, "cohesive_energy_eV_per_atom": 3.72, "band_gap_eV": 0.44, "gap_is_direct": false, "least_direct_gap_eV": 0.54, "density_g_per_cm3": 5.81, "volume_Å3_per_atom": 21.53, "magnetic_order": "antiferromagnetic", "kind_of_order_is_decided_in_this_method": true, "net_moment_μB_per_formula_unit": 0.0, "formation_energy_with_spin_orbit_eV_per_atom": -0.353, "band_gap_with_spin_orbit_eV": 0.44, "dimensions_of_bonding": 3, "is_polar": false, "nearest_neighbours_Å": {"Fe–S": 2.29, "Hg–S": 3.64}, "neighbours": {"Hg": "8 S at 3.64 Å [distorted HgS₈ cube]", "Fe": "4 S at 2.29 Å and 4 Fe at 2.68 Å [FeS₄ tetrahedron]", "S": "4 Fe at 2.29 Å and 4 Hg at 3.64 Å"}, "shortest_distances_of_other_pairs_Å": {"Hg–Hg": 3.8}, "lowest_mixture_of_other_formulas": [{"formula": "FeS", "space_group": "P4/nmm", "share_of_atoms": 0.8, "formation_energy_eV_per_atom": -0.532, "structure_is_from": "the Materials Project"}, {"formula": "Hg", "share_of_atoms": 0.2}], "energy_above_that_mixture_meV_per_atom": 55}, "structure": {"cell": {"a": 3.796, "c": 14.939}, "sites": [["Hg", "2a", 0, 0, 0], ["Fe", "4d", 0, 0.5, 0.25], ["S", "4e", 0, 0, 0.3353]], "relaxed_in": "r²SCAN+rVV10", "before_relaxation": {"source": "a calculated one from the Alexandria database", "space_group": "I4/mmm", "cell": {"a": 3.583, "c": 16.989}, "sites": [["Hg", "2a", 0, 0, 0], ["Fe", "4d", 0, 0.5, 0.25], ["S", "4e", 0, 0, 0.3219]]}}, "notes_on_the_results": {"notes": ["The crystal's relaxation moved far from the starting structure.", "Through its 8 S, Hg shares faces with 4 Hg, edges with 4 Hg and 8 Fe, and corners with 16 Fe. Through its 4 S, Fe shares edges with 4 Hg and 4 Fe, and corners with 8 Hg and 4 Fe (Fe–S–Fe 112°).", "The crystal's strongest bonds, judged by their lengths, formed layers before its relaxation, and now form a three-dimensional network. A bond that joins them, Hg–S, has shortened from 3.95 to 3.64 Å.", "The formation energy is relative to solid Hg, ferromagnetic bcc Fe and orthorhombic S₈.", "In its magnetic order, a distortion strains the crystal by up to 1.9%, which is averaged out in the structure that is given."], "on_the_method": {"known_error": "On compounds with a large volume per atom in our tests, it missed measured formation enthalpies by 0.06 eV per atom and volumes by 1.7% on average. Its competing phases and elements may have used any of our builds. Put on one zero, their energies agreed within 0.13 meV per atom in nine of ten, but about one magnetic run in fifty ended in another state."}}, "run_times": {"relaxation_and_ground_state": ["The learned potential PET-OMat, first guess at the structure, which DFT may not use (5 atoms): 8 s on 4 vCPUs (AMD EPYC).", "Our DFT code, r²SCAN+rVV10 single point, 16 runs: from 6 s (5 atoms, 512 k-points, light settings) to 35 s (10 atoms, 256 k-points, spin-polarised, light settings) on 4 vCPUs, summing to 4.4 min.", "Our DFT code, r²SCAN+rVV10 single point, 19 runs (light settings): from 4 s to 29 s (both of those: 10 atoms, 256 k-points, spin-polarised) on 16 vCPUs, summing to 3.8 min.", "Our DFT code, r²SCAN+rVV10 relaxation, 2 runs (5 atoms, 512 k-points): 9 s (2 steps) and 19 s (7 steps) on 4 vCPUs (Intel Xeon).", "Our DFT code, r²SCAN+rVV10 relaxation, 11 runs: from 7 s (5 atoms, 1,125 k-points, 5 steps) to 58 s (10 atoms, 192 k-points, spin-polarised, 8 steps) on 16 vCPUs (Intel Xeon), summing to 4.1 min.", "Our DFT code, r²SCAN+rVV10 single point with band energies, 2 runs (10 atoms, 200 k-points, spin-polarised): 15 s (bands at 27 k-points) and 16 s (bands at 119 k-points) on 16 vCPUs (Intel Xeon).", "Our DFT code, r²SCAN+rVV10 single point with band energies (10 atoms, 75 k-points, bands at 11 k-points, spin-polarised): 14 s on 4 vCPUs (Intel Xeon).", "Our DFT code, r²SCAN+rVV10+SOC single point with band energies (10 atoms, 75 k-points, bands at 11 k-points): 15 s on 16 vCPUs (Intel Xeon).", "Together these used 2.6 vCPU-hours."]}}